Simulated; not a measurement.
{"formula": "Ba2Sr2Y2Cu6O13", "space_group": "Fmm2", "property": "lattice thermal conductivity", "of": {"temperature_K": 600}, "method": {"name": "the phonons' Boltzmann equation with three-phonon, four-phonon and isotope scattering but none by spins, and wave-like tunnelling between branches, on forces from r²SCAN", "program": "The DFT code, phono3py 4.13 and FourPhonon 1.3, with our own scripts for the force constants", "known_error": "In our tests near 300 K, some in PBEsol, crystals that were too anharmonic for this method or had imaginary modes came out at 0.3 to 4 times the measured value."}, "notes": ["Ba and Sr are ordered here on sites with like surroundings, over which a real sample may mix them at random. The conductivity is the ordered model's. Scattering by disorder is left out, so the disordered alloy's may be several times lower, above all where it mixes unlike masses.", "The forces are those of the antiferromagnetic state that was calculated, at 0 K. Heat that the spins carry is left out, and so is their scattering of phonons. That scattering would lower the lattice's part, above all where the spins are disordered. In our test at 300 K, MnF₂, MnO and MnTe, and NiO and Fe₂O₃ with a U, came out at 0.7 to 1.4 times their measured conductivities, but Cr₂O₃ at 3.4 times.", "An element's sites are numbered in the order in which the structure lists them.", "Wavevectors q are in the reciprocal axes of the conventional cell.", "The remaining notes are on the crystal's structure and ground state.", "r²SCAN binds monovalent Cu in oxides too weakly against divalent Cu and the metal, by about 0.1 eV for each Cu atom in our test against measurement. So it makes Cu₂O unstable against CuO and Cu, though the real one is stable.", "r²SCAN can choose the wrong magnetic order, or give one to a crystal that really has none."], "caution": "Some of these results are doubtful; see the notes after them.", "structure": {"cell": {"a": 7.591, "b": 7.736, "c": 23.2}, "sites": [["Ba", "8d", 0.2429, 0, 0], ["Sr", "8d", 0.2438, 0, 0.193], ["Y", "8d", 0.2498, 0, 0.8425], ["Cu", "8c", 0, 0.2418, 0.0984], ["Cu", "8c", 0, 0.2483, 0.7717], ["Cu", "8c", 0, 0.249, 0.4116], ["O", "4a", 0, 0, 0.1063], ["O", "4a", 0, 0, 0.2771], ["O", "4a", 0, 0, 0.4032], ["O", "4a", 0, 0, 0.7827], ["O", "4a", 0, 0, 0.9062], ["O", "8b", 0.25, 0.25, 0.2803], ["O", "8b", 0.25, 0.25, 0.404], ["O", "8c", 0, 0.2181, 0.6747], ["O", "8c", 0, 0.2326, 0.5209]], "relaxed_in": "r²SCAN", "starting_structure": "a calculated one from the Materials Project"}, "values": {"conductivity_W_per_m_K": null}, "ground_state": {"method": "r²SCAN", "program": "dft", "energy_above_hull_meV_per_atom": 27, "magnetic_order": "antiferromagnetic"}, "notes_on_the_results": {"notes": ["The conductivity isn't settled, since at 600 K the calculated widths of its phonons are on average 10.7% of their frequencies, and we trust this perturbation theory only up to 8%. The fitted force constants give no imaginary phonon.", "The solution itself came to 1.35 W/(m K), as a mean over directions. That and the figures below may be far off, and count as no values. In our tests, crystals that were too anharmonic mostly came out at 0.4 to 0.9 times their measured conductivities, but CuI at 4 times. The force constants were fitted to the forces in 70 randomly displaced supercells, with Born charges found by perturbation theory with PBEsol+U, on the crystal as relaxed in that, with a U of 7 eV on Cu.", "By direction, the solution came to 1.57 W/(m K) along a, 1.63 along b and 0.86 along c.", "The heat capacity is 2.90 MJ/(m³ K). In displacements as large as classical thermal motion's, the cubic forces are 28% of the harmonic ones. The strongest bonds set that figure, which says little of a loosely held atom. Over all the modes, most of which carry little heat, the phonons' widths are on average 10.7% of their frequencies. Four-phonon collisions make 20% of the scattering of those that carry the heat.", "Half of the heat is carried by phonons below 64 cm⁻¹, and nine tenths below 469, in a spectrum that reaches 678. Half is carried by free paths of over 2.0 nm, in modes that hold 1.6% of the heat capacity. Half is carried by phonons that are faster than 2.4 km/s, and half by those that live longer than 1.2 ps. These medians follow whichever modes still carry the heat, so more scattering can raise them.", "By frequency, in steps of 100 cm⁻¹ from zero, the shares of the heat are 59, 11, 13, 5, 4 and 6%, with 2% above 600. By branch, counted from the lowest at each wavevector, the first 6 carry 15, 20, 14, 4, 3 and 1%, and the other 69 together 44%.", "These are the 8 modes with the largest shares of the heat on this mesh of 300 wavevectors, each with its number of equivalent wavevectors, its frequency, speed and lifetime, and their joint share: branch 3 at q = (0, 1/5, 1/3), ×4, 54 cm⁻¹, 4.9 km/s, 3.1 ps, 3.0%; branch 3 at q = (0, 0, 1/3), ×2, 24 cm⁻¹, 4.9 km/s, 11 ps, 2.9%; branch 2 at q = (0, 0, 1/3), ×2, 12 cm⁻¹, 2.4 km/s, 37 ps, 2.4%; branch 2 at q = (1/5, 1/5, 1/3), ×8, 41 cm⁻¹, 3.0 km/s, 3.5 ps, 2.2%; branch 2 at q = (1/5, 0, 1/3), ×4, 33 cm⁻¹, 3.0 km/s, 5.6 ps, 2.1%; branch 3 at q = (0, 1/5, 0), ×2, 51 cm⁻¹, 5.1 km/s, 3.2 ps, 2.1%; branch 2 at q = (0, 1/5, 1/3), ×4, 32 cm⁻¹, 3.0 km/s, 5.3 ps, 1.9%; branch 3 at q = (1/5, 0, 1/3), ×4, 55 cm⁻¹, 4.5 km/s, 2.2 ps, 1.9%. The modes nearest Γ also stand for the longer waves that the mesh misses, so their shares, and those of the lowest frequencies, depend on the mesh. The four-phonon rates are sampled at random, so the lifetime and share of a mode that is scattered mostly that way can be far off.", "It would be 15% higher without four-phonon scattering, the same with one isotope of each element, and the same by relaxation times, which treat every collision as resisting the flow. Tunnelling between modes gives 48% of it, or 0.65 W/(m K), which is left out of the shares of the heat above. Our own correction for the longest sound waves, which phono3py's mesh samples poorly, gives 6% of the conductivity. In grains of 100 nm, whose walls scatter every phonon, it is 1.30 W/(m K), or 96% as much. That includes 0.65 W/(m K) of tunnelling, which was calculated again with the walls' scattering added to the modes' widths. Of the heat in those grains, tunnelling aside, half is carried below 76 cm⁻¹ and nine tenths below 482, and the lowest three branches carry 45%. With tunnelling, the conductivity within such a grain is 1.52 W/(m K) along a, 1.57 along b and 0.80 along c. Tunnelling isn't calculated again for the mean values without four-phonon scattering and with one isotope of each element, but is held at 0.65 W/(m K).", "By the fitted force constants, the lowest optical mode at Γ is 55 cm⁻¹, moving the atoms mostly along a, with 42% of its kinetic energy on Ba, 32% on Sr and 17% on O; and the lowest mode of the waves that double the cell, at the zone-boundary point q = (0, 0, 1), is 24 cm⁻¹, moving the atoms mostly along a, with 26% of its kinetic energy on Cu (14% on Cu3 and 12% on Cu2), 24% on Ba, 21% on Y, 19% on O and 11% on Sr. Under 40 cm⁻¹ the fit can be off by tens of cm⁻¹, and can hide a weak instability. A mode can be low because its atoms are heavy, so these shares needn't show which atom is held most loosely.", "At 600 K its phonons are strongly damped. Heat then also shifts their frequencies, which is left out, and can change the value by a third or more.", "A separate calculation of its harmonic spectrum, by frozen waves, found no imaginary mode at its own wavevectors.", "The remaining notes are on the crystal's structure and ground state.", "Without a U, the gap in r²SCAN of a compound with moments on an open d shell can be several times too narrow."]}, "run_times": {"this_property": ["Drawing of randomly displaced supercells: 2 s on 4 vCPUs (AMD EPYC).", "r²SCAN single point, 74 runs (spin-polarised): from 78 s (125 atoms, 2×2×2 k-mesh) to 15 min (125 atoms, 3×3×3 k-mesh) on 16 vCPUs, summing to 6.7 h.", "PBEsol+U single point, 2 runs (25 atoms, 25 k-points, spin-polarised): 37 to 46 s each on 4 vCPUs (Intel Xeon).", "PBEsol+U single point, 2 runs (25 atoms, spin-polarised): 35 s (200 k-points) and 52 s (135 k-points) on 16 vCPUs.", "PBEsol+U search for the lowest filling of the orbitals (25 atoms, 9 k-points, spin-polarised, light settings): 47 s on 4 vCPUs (Intel Xeon).", "PBEsol+U relaxation (25 atoms, 64 k-points, spin-polarised, 7 steps): 1.7 min on 16 vCPUs (Intel Xeon).", "PBEsol+U single point with band energies, 2 runs (25 atoms, 135 k-points, spin-polarised): 33 s (bands at 28 k-points) and 2.6 min (bands at 115 k-points) on 16 vCPUs.", "PBEsol+U DFPT permittivity and Born charges with their ground state (25 atoms, 135 k-points, further k-points of its own for the field's response, spin-polarised): 11 min on 16 vCPUs (Intel Xeon).", "phono3py and FourPhonon, phonon Boltzmann transport with three-phonon scattering and randomly sampled four-phonon processes, after a fit of force constants to given forces (25 atoms, 300 three-phonon q-points): 7.4 min on 16 vCPUs (Intel Xeon).", "Together these used 114 vCPU-hours."]}}